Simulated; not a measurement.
{"formula": "Cs2CrPu3O12", "space_group": "C2/m", "property": "electric field gradients and quadrupole couplings", "method": {"name": "r²SCAN+U (U = 1 eV on Cr and 1 eV on Pu)", "program": "dft", "known_error": "In our tests on 74 crystals, none a known magnet or with a U, 83 quadrupole couplings lay typically 10% from the measured ones, but small ones can be far off, and in four salts with nearly degenerate d orbitals Fe's Mössbauer splittings were mostly 1.6 to 3 times too large."}, "notes": ["The gradients are for atoms at rest. Vzz is the tensor's principal value of largest size. A coupling is the size of eQVzz/h, for the isotope's tabulated quadrupole moment Q (Stone, IAEA, INDC(NDS)-0833, 2021). A site's number counts its element's sites in the structure's order.", "Spin–orbit coupling is left out, which can move the gradients at and beside Pu. In our tests it moved some heavy elements' by next to nothing, and Bi's in Bi₂Se₃ by over half.", "The gradients are those of the magnetic state, whose order, uneven filling of the orbitals or slight distortion can give a site a gradient or an asymmetry that the structure's symmetry forbids. Where it makes a site's atoms differ, the largest is given. An NQR line leaves out the hyperfine field of that order, which would split it.", "The remaining notes are on the crystal's structure and ground state.", "In our tests on oxides, the gap in r²SCAN with a U missed measured ones by 0.5 eV on average, and was about as often too wide as too narrow.", "With spin–orbit coupling a gap in r²SCAN+U is usually too narrow, so it needn't be nearer the real one than the gap without.", "r²SCAN+U can choose the wrong magnetic order, or give one to a crystal that really has none.", "With a U, an order of the d orbitals can distort a crystal far more than it really does."], "caution": "Some of these results are doubtful; see the notes after them.", "structure": {"cell": {"a": 12.524, "b": 7.863, "c": 7.255, "beta": 120.5}, "sites": [["Cs", "4i", 0.3775, 0, 0.6415], ["Cr", "2a", 0, 0, 0], ["Pu", "2c", 0, 0, 0.5], ["Pu", "4e", 0.25, 0.25, 0], ["O", "4i", 0.0624, 0, 0.3108], ["O", "4i", 0.3211, 0, 0.0493], ["O", "8j", 0.1191, 0.1788, 0.0525], ["O", "8j", 0.1434, 0.2032, 0.6944]], "relaxed_in": "r²SCAN+U (U = 1 eV on Cr and 1 eV on Pu)", "starting_structure": "a calculated one from the Alexandria database"}, "values": {"sites": {"Cs": {"Vzz_1e21_V_per_m2": -1.21, "asymmetry": 0.63, "isotope": "133Cs", "quadrupole_coupling_size_MHz": 0.1, "highest_NQR_line_MHz": 0.021}, "Cr": {"Vzz_1e21_V_per_m2": 2.28, "asymmetry": 0.28, "isotope": "53Cr", "quadrupole_coupling_size_MHz": 8.26, "highest_NQR_line_MHz": 4.18}, "Pu1": {"Vzz_1e21_V_per_m2": null}, "Pu2": {"Vzz_1e21_V_per_m2": null}, "O1": {"Vzz_1e21_V_per_m2": 4.96, "asymmetry": 0.26, "Vzz_axis": "towards a neighbouring Pu", "isotope": "17O", "quadrupole_coupling_size_MHz": 3.07, "highest_NQR_line_MHz": 0.909}, "O2": {"Vzz_1e21_V_per_m2": 4.84, "asymmetry": 0.33, "Vzz_axis": "along b", "isotope": "17O", "quadrupole_coupling_size_MHz": 3.0, "highest_NQR_line_MHz": 0.881}, "O3": {"Vzz_1e21_V_per_m2": 6.13, "asymmetry": 0.36, "Vzz_axis": "towards a neighbouring Pu", "isotope": "17O", "quadrupole_coupling_size_MHz": 3.79, "highest_NQR_line_MHz": 1.11}, "O4": {"Vzz_1e21_V_per_m2": 5.47, "asymmetry": 0.39, "Vzz_axis": "towards a neighbouring Pu", "isotope": "17O", "quadrupole_coupling_size_MHz": 3.38, "highest_NQR_line_MHz": 0.987}}}, "ground_state": {"method": "r²SCAN+U", "program": "dft", "energy_above_hull_meV_per_atom": 189, "magnetic_order": "ferromagnetic"}, "notes_on_the_results": {"notes": ["In 10²¹ V/m², Vzz comes out as +46.2 (asymmetry 0.42) at Pu1 and −33.2 (asymmetry 0.61) at Pu2. That isn't given as a value, since the f shell may be partly filled, and this calculation can't be relied on for which of its orbitals are filled.", "By Löwdin's projections, O1's p orbital along the axis of Vzz holds 1.46 electrons, and the two across it 1.60 each on average; O3's p orbital along the axis of Vzz holds 1.46 electrons, and the two across it 1.61 each on average; O4's p orbital along the axis of Vzz holds 1.45 electrons, and the two across it 1.60 each on average. These counts move charge from anions to cations, so they compare only between sites with like neighbours, and to about 0.03 electron. In our tests an imbalance of under 0.2 electron followed the gradient poorly.", "The remaining notes are on the crystal's structure and ground state.", "The crystal's relaxation began in space group R-3m with 18 atoms in the primitive cell, and didn't keep that symmetry.", "The ground state's moments on plutonium are the spins alone, without the orbital moments that spin–orbit coupling brings. The real moments on plutonium, and their order, may be quite different, or they may vanish.", "The gap depends on the magnetic order: on the k-points of the final runs in r²SCAN+U, an order with opposed spins at +8.9 meV per Cr or Pu atom has a gap about 0.3 eV wider than the given order's.", "The electrons with a U may settle in several states, and this is the lowest that a search found in this cell."]}, "run_times": {"this_property": ["r²SCAN+U single point with electric field gradients (18 atoms, 5×5×5 k-mesh, spin-polarised): 80 s on 16 vCPUs (Intel Xeon).", "r²SCAN+U single point (18 atoms, 5×5×5 k-mesh, spin-polarised): 72 s on 16 vCPUs (Intel Xeon).", "Together these used 41 vCPU-minutes."]}}